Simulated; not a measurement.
{"formula": "La3AuTe2", "space_group": "C2/m", "property": "Mössbauer parameters", "of": {"nucleus": "197Au"}, "method": {"name": "r²SCAN+rVV10", "program": "dft", "known_error": "Those of linear gold(I) were 11 to 38% too small, and those of square-planar gold(III) up to 1.9 mm/s off, most of all where the measured one is near zero."}, "notes": ["Spin–orbit coupling is left out, which can move the gradients at and beside Au and Te. In our tests it moved some heavy elements' by next to nothing, and Bi's in Bi₂Se₃ by over half.", "The line was fitted to shifts from −1.47 to +2.45 mm/s, so one outside that range may be further off."], "values": {"sites": {"Au": {"isomer_shift_mm_per_s": null, "quadrupole_splitting_mm_per_s": -0.68, "Vzz_1e21_V_per_m2": -6.29, "asymmetry": 0.29, "Vzz_axis": "at 58° to its shortest bond (to La)"}}}, "structure": {"cell": {"a": 7.737, "b": 13.385, "c": 7.985, "beta": 108.92}, "sites": [["La", "4i", 0.2686, 0, 0.7672], ["La", "8j", 0.2467, 0.3274, 0.7619], ["Au", "4g", 0, 0.3312, 0], ["Te", "2a", 0, 0, 0], ["Te", "2d", 0, 0.5, 0.5], ["Te", "4h", 0, 0.1589, 0.5]], "relaxed_in": "r²SCAN+rVV10", "starting_structure": "a calculated one from the Alexandria database"}, "ground_state": {"method": "r²SCAN+rVV10", "program": "dft", "energy_above_hull_meV_per_atom": 43, "magnetic_order": "none"}, "notes_on_the_results": {"notes": ["The parameters are for atoms at rest. Velocities are for the γ ray of 77.3 keV. The splitting has the sign of eQVzz, for the ground level's tabulated quadrupole moment Q of +547 mb (Stone, IAEA, INDC(NDS)-0833, 2021).", "At Au the isomer shift comes out as +8.40 mm/s.", "By Löwdin's projections in the DFT code, Au's d orbitals hold 9.55 electrons, and dxy + dx²−y² − (dxz + dyz)/2 − dz² is 0.00, with z along the axis of Vzz. These counts move charge from anions to cations, so they compare only between sites with like neighbours, and to about 0.03 electron. A positive imbalance makes Vzz more positive, but uneven p orbitals, which aren't counted, often outweigh it.", "The isomer shift is against a source in Pt, from the density at the nucleus by a straight line that is fitted to the measured shifts of 12 sites. It misses those by nearly a fifth of their range, so the shift isn't given as a value."]}, "run_times": {"this_property": ["r²SCAN+rVV10 single point with electric field gradients (12 atoms, 567 k-points): 83 s on 16 vCPUs (Intel Xeon).", "r²SCAN+rVV10 single point with electric field gradients on a coarser k-mesh as a check (12 atoms, 240 k-points): 2.0 min on 4 vCPUs (Intel Xeon).", "r²SCAN+rVV10 single point (12 atoms, 240 k-points): 31 s on 16 vCPUs (AMD EPYC).", "Together these used 38 vCPU-minutes."]}}